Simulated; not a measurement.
{"formula": "La2Pd6GaSi", "space_group": "Pmmn", "property": "optical response and colour of a metal", "method": {"name": "r²SCAN", "program": "dft", "known_error": "In our tests on 21 metals, its reflectance near 633 nm missed the measured one by 4 percentage points in the median, but by 19 to 28 in copper, TiN and AuAl₂, and in an earlier test by 38 in VN."}, "notes": ["The spectrum is that of independent particles, without local fields or spin–orbit coupling. The free electrons' damping isn't calculated, but taken as 0.1 eV. The transitions between bands are smeared by 0.1 eV, and their lifetimes, which would smooth peaks and dips, are left out.", "A reflectance is a flat surface's at normal incidence, and the colour is that of its mirror reflection in daylight. They and ε are means over polarisations. The film is free-standing and has that mean ε, and the sunlight is AM1.5G. The sphere is far smaller than the wavelength, and a value for a range is a mean over photon energy.", "r²SCAN misplaces the f levels of La, so the transitions from or to them are unreliable.", "The lowest plasmon is taken as the first energy at which ε₁ rises through zero with an ε₂ under 2, or under 5 if that zero is sharp. The strongest peak of energy loss can lie far higher. Over 8 eV ε₁ often grazes zero, so the plasmon can be many eV wide, and another zero could have counted. Its energy hasn't been tested against measurement."], "values": {"unscreened_plasma_energy_of_free_electrons_eV": 3.16, "least_unscreened_plasma_energy_over_polarisations_eV": 2.85, "polarisation_of_plasmon_and_onset": "along c", "lowest_plasmon_eV": 10.27, "interband_onset_eV": null, "reflectance_percent": {"450 nm": 46, "550 nm": 52, "633 nm": 58, "650 nm": 58}, "permittivity_at_633_nm": {"ε1": -4.5, "ε2": 18}, "interband_ε2": {"0.5 eV": 72, "0.75 eV": 46, "1 eV": 35, "1.25 eV": 28, "1.5 eV": 22, "2 eV": 17, "3 eV": 11, "5 eV": 6.4}, "plasmonic_quality_−ε1/ε2_at_633_nm": 0.25, "colour_CIELAB": {"L*": 78, "a*": 1, "b*": 7, "C*": 7}, "sunlight_absorbed_by_an_opaque_piece_percent": 42, "daylight_through_a_10_nm_film_percent": 30, "width_of_hyperbolic_range_eV": 0.0, "absorption_of_a_small_sphere_in_water_um2_per_um3": {"400 to 700 nm": 20, "700 to 1350 nm": 5.6}, "mean_interband_ε2_from_800_to_2500_nm": 38}, "structure": {"origin_choice": 2, "cell": {"a": 5.557, "b": 8.768, "c": 8.147}, "sites": [["La", "4e", 0.25, 0.5043, 0.2283], ["Pd", "4e", 0.25, 0.5008, 0.6091], ["Pd", "4f", 0.0017, 0.25, 0.5026], ["Pd", "4f", 0.5005, 0.25, 0.0205], ["Ga", "2a", 0.25, 0.25, 0.7667], ["Si", "2b", 0.25, 0.75, 0.7411]], "relaxed_in": "r²SCAN", "starting_structure": "a calculated one from the Alexandria database"}, "ground_state": {"method": "r²SCAN", "program": "dft", "energy_above_hull_meV_per_atom": 53, "magnetic_order": "none"}, "notes_on_the_results": {"notes": ["The free electrons' plasma energy is 3.16 eV (2.9 along a, 3.0 along b and 3.6 along c). The plasmon is given for light polarised along c, where the crystal conducts best. That polarisation's ε₁ first rises through zero at 3.51 eV, but with an ε₂ of 9.9 that is too damped to count as a plasmon. The lowest zero that is sharp, or has little loss, is the plasmon at 10.27 eV.", "For light polarised along c, the ε₂ of the transitions between bands is already over 1 at 0.3 eV, the lowest energy that is looked at, so no onset is given. A clear window, in which it stays under 1 just above the plasmon, is looked for only where the plasmon lies under 5 eV.", "At 633 nm, depending on the polarisation, it reflects 55% along a, 55% along b and 62% along c, a contrast of 7 points.", "The absorption of a small sphere of it in water has no strong, clear peak between 0.5 and 5 eV, but rises to 79 μm² per μm³ by 5 eV. The sphere's plasmon needs ε₁ near −3.5 and a small ε₂.", "From 1.01 eV to 1.89 eV, ε₁ is negative for one polarisation and positive for another, and that is the widest of several such stretches. But to count as hyperbolic it has to be larger in size than ε₂ in both, and no such range is 0.05 eV wide. Within that stretch it comes nearest at 1.72 eV, where ε is 1.9 + 22i along a, −5.3 + 18i along b and −7.2 + 20i along c."]}, "run_times": {"this_property": ["r²SCAN single point with independent-particle optics (20 atoms, 160 k-points, 80-point k-mesh for the optics, 371 bands, k·p interpolation between the k-points): 97 s on 16 vCPUs (Intel Xeon)."]}}